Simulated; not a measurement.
{"formula": "Ba2CaSeO6", "space_group": "Fm-3m", "property": "relaxed structure and formation energy", "method": {"name": "r²SCAN", "program": "dft", "known_error": "On oxides and halides in our tests, it missed measured formation enthalpies by 0.07 eV per atom and volumes by 1% on average. Its competing phases and elements may have used any of our builds. Put on one zero, their energies agreed within 0.13 meV per atom in nine of ten, but about one magnetic run in fifty ended in another state."}, "notes": ["A learned potential took the relaxation's first steps, and DFT finished it. No distortion of lower symmetry was looked for, except any that an order of spins or orbitals brings, so the crystal may be unstable against one.", "The hull is built from a list of measured and predicted phases of these elements, in the same method. Most of those were relaxed by a learned potential and then loosely by DFT, which in a few left the potential's cell as it was.", "The formation energy is relative to bcc Ba, fcc Ca, trigonal Se and O₂ molecules.", "Our list of phases has no other structure of this formula, so none was compared.", "The relaxed crystal is itself among the listed phases, one from the Materials Project.", "The gap in r²SCAN is typically 20 to 30% too narrow, by our tests."], "structure": {"cell": {"a": 8.203}, "sites": [["Ba", "8c", 0.25, 0.25, 0.25], ["Ca", "4a", 0, 0, 0], ["Se", "4b", 0.5, 0.5, 0.5], ["O", "24e", 0.2785, 0, 0]], "relaxed_in": "r²SCAN", "before_relaxation": {"source": "a calculated one from the Materials Project", "space_group": "Fm-3m", "cell": {"a": 8.312}, "sites": [["Ba", "8c", 0.25, 0.25, 0.25], ["Ca", "4a", 0, 0, 0], ["Se", "4b", 0.5, 0.5, 0.5], ["O", "24e", 0.2778, 0, 0]]}}, "values": {"formation_energy_eV_per_atom": -2.379, "energy_above_hull_meV_per_atom": 0, "cohesive_energy_eV_per_atom": 4.95, "band_gap_eV": 3.07, "gap_is_direct": true, "least_direct_gap_eV": 3.07, "density_g_per_cm3": 5.89, "volume_Å3_per_atom": 13.8, "magnetic_order": "none", "dimensions_of_bonding": 3, "is_polar": false, "nearest_neighbours_Å": {"Se–O": 1.82, "Ca–O": 2.28, "Ba–O": 2.91}, "neighbours": {"Ba": "12 O at 2.91 Å [BaO₁₂ cuboctahedron]", "Ca": "6 O at 2.28 Å [CaO₆ octahedron]", "Se": "6 O at 1.82 Å [SeO₆ octahedron]", "O": "1 Se at 1.82 Å, 1 Ca at 2.28 Å and 4 Ba at 2.91 Å"}, "shortest_distances_of_other_pairs_Å": {"Ba–Ca": 3.55}, "lowest_mixture_of_other_formulas": [{"formula": "BaSeO4", "space_group": "Pnma", "share_of_atoms": 0.6, "formation_energy_eV_per_atom": -1.875, "structure_is_from": "the Materials Project"}, {"formula": "BaO", "space_group": "Fm-3m", "share_of_atoms": 0.2, "formation_energy_eV_per_atom": -2.759, "structure_is_from": "the Materials Project"}, {"formula": "CaO", "space_group": "Fm-3m", "share_of_atoms": 0.2, "formation_energy_eV_per_atom": -3.219, "structure_is_from": "the Materials Project"}], "energy_above_that_mixture_meV_per_atom": -58}, "notes_on_the_results": {"notes": ["Through its 12 O, Ba shares faces with 6 Ba, 4 Ca and 4 Se, and corners with 12 Ba. Through its 6 O, Ca shares faces with 8 Ba, and corners with 6 Se. Through its 6 O, Se shares faces with 8 Ba, and corners with 6 Ca.", "No moments survive from a start with parallel spins.", "The band gap is direct, at Γ."]}, "run_times": {"relaxation_and_ground_state": ["The learned potential PET-MAD, first guess at the structure, which DFT may not use (10 atoms): 14 s on 4 vCPUs (Intel Xeon).", "r²SCAN single point, 2 runs (10 atoms): 5 s (4×4×4 k-mesh, spin-polarised) and 5 s (7×7×7 k-mesh) on 4 vCPUs (AMD EPYC).", "r²SCAN relaxation (10 atoms, 4×4×4 k-mesh, 4 steps): 9 s on 4 vCPUs (Intel Xeon Platinum 8488C).", "r²SCAN single point with band energies, 2 runs (10 atoms, 4×4×4 k-mesh): 3 s (bands at 2 k-points) and 4 s (bands at 32 k-points) on 4 vCPUs (AMD EPYC 9R45).", "Together these used 2.7 vCPU-minutes."]}}